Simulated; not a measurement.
{"formula": "Zr2Co", "space_group": "Pnma", "property": "optical response and colour of a metal", "method": {"name": "r²SCAN", "program": "dft", "known_error": "In our tests on 21 metals, its reflectance near 633 nm missed the measured one by 4 percentage points in the median, but by 19 to 28 in copper, TiN and AuAl₂, and in an earlier test by 38 in VN."}, "notes": ["The spectrum is that of independent particles, without local fields or spin–orbit coupling. The free electrons' damping isn't calculated, but taken as 0.1 eV. The transitions between bands are smeared by 0.1 eV, and their lifetimes, which would smooth peaks and dips, are left out.", "A reflectance is a flat surface's at normal incidence, and the colour is that of its mirror reflection in daylight. They and ε are means over polarisations. The film is free-standing and has that mean ε, and the sunlight is AM1.5G. The sphere is far smaller than the wavelength, and a value for a range is a mean over photon energy. The dip is the lowest clear local minimum from 390 to 750 nm, and its place is only rough.", "The lowest plasmon is taken as the first energy at which ε₁ rises through zero with an ε₂ under 2, or under 5 if that zero is sharp. The strongest peak of energy loss can lie far higher. Over 8 eV ε₁ often grazes zero, so the plasmon can be many eV wide, and another zero could have counted. Its energy hasn't been tested against measurement.", "The remaining notes are on the crystal's structure and ground state.", "r²SCAN puts the magnetic metals Cr, Fe and Co too low in energy beside many of their compounds, so one that has been made can seem unstable, most of all where that element is among its competing phases."], "structure": {"cell": {"a": 6.414, "b": 4.433, "c": 7.833}, "sites": [["Zr", "4c", 0.0128, 0.25, 0.1694], ["Zr", "4c", 0.1474, 0.25, 0.5904], ["Co", "4c", 0.2469, 0.25, 0.919]], "relaxed_in": "r²SCAN", "starting_structure": "a calculated one from the Alexandria database"}, "values": {"unscreened_plasma_energy_of_free_electrons_eV": 3.2, "least_unscreened_plasma_energy_over_polarisations_eV": 2.54, "polarisation_of_plasmon_and_onset": "along a", "lowest_plasmon_eV": 16.64, "interband_onset_eV": null, "reflectance_percent": {"450 nm": 57, "550 nm": 53, "633 nm": 52, "650 nm": 52}, "permittivity_at_633_nm": {"ε1": 7.3, "ε2": 23}, "dip_in_reflectance": {"wavelength_nm": 600, "reflectance_percent": 52}, "interband_ε2": {"0.5 eV": 55, "0.75 eV": 39, "1 eV": 27, "1.25 eV": 30, "1.5 eV": 29, "2 eV": 23, "3 eV": 22, "5 eV": 9.9}, "colour_CIELAB": {"L*": 78, "a*": 0, "b*": -4, "C*": 4}, "sunlight_absorbed_by_an_opaque_piece_percent": 44, "daylight_through_a_10_nm_film_percent": 18, "width_of_hyperbolic_range_eV": 0.0, "absorption_of_a_small_sphere_in_water_um2_per_um3": {"400 to 700 nm": 9.8, "700 to 1350 nm": 4.3}, "mean_interband_ε2_from_800_to_2500_nm": 34}, "ground_state": {"method": "r²SCAN", "program": "dft", "energy_above_hull_meV_per_atom": 41, "magnetic_order": "none"}, "notes_on_the_results": {"notes": ["The free electrons' plasma energy is 3.20 eV (3.7 along a, 3.3 along b and 2.5 along c). The plasmon is given for light polarised along a, where the crystal conducts best. That polarisation's ε₁ first rises through zero at 0.91 eV, but with an ε₂ of 36 that is too damped to count as a plasmon. The lowest zero that is sharp, or has little loss, is the plasmon at 16.64 eV.", "For light polarised along a, the ε₂ of the transitions between bands is already over 1 at 0.3 eV, the lowest energy that is looked at, so no onset is given. A clear window, in which it stays under 1 just above the plasmon, is looked for only where the plasmon lies under 5 eV.", "At 633 nm, depending on the polarisation, it reflects 55% along a, 48% along b and 54% along c, a contrast of 7 points.", "The absorption of a small sphere of it in water has no strong, clear peak between 0.5 and 5 eV, but rises to 53 μm² per μm³ by 5 eV. The sphere's plasmon needs ε₁ near −3.5 and a small ε₂.", "From 0.39 eV to 0.91 eV, ε₁ is negative for one polarisation and positive for another, and that is the widest of several such stretches. But to count as hyperbolic it has to be larger in size than ε₂ in both, and no such range is 0.05 eV wide. Within that stretch it comes nearest at 0.51 eV, where ε is −29 + 66i along a, −11 + 56i along b and 12 + 63i along c."]}, "run_times": {"this_property": ["r²SCAN single point with independent-particle optics (12 atoms, 280 k-points, 140-point k-mesh for the optics, 209 bands, k·p interpolation between the k-points): 4.8 min on 4 vCPUs (Intel Xeon)."]}}